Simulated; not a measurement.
{"formula": "Ni3TiS4", "space_group": "P-43m", "property": "band gap", "method": {"name": "HSE06, without phonons or spin–orbit coupling", "program": "The DFT code, with its own PAW data", "known_error": "In our tests on 44 magnetic insulators of 3d metals, HSE06 missed the measured gap, mostly an edge of absorption, by 0.7 eV on average, and was usually too wide."}, "notes": ["HSE06 can open a false gap in a magnetic chalcogenide, pnictide or intermetallic compound of V, Cr, Fe, Co or Ni that is really a metal, or make a real gap far too wide: in one of our tests three times the measured one.", "The remaining notes are on the crystal's structure and ground state.", "Without a U, r²SCAN can turn an insulating sulfide or selenide with moments into a metal, as r²SCAN did GaV₄S₈ in our tests, though most such metals had no gap in HSE06 either.", "r²SCAN can give a metal moments that are too large, or that the real one lacks, and can choose the wrong order."], "caution": "The crystal's structure or ground state is in some doubt; see the notes after the results.", "structure": {"cell": {"a": 5.306}, "sites": [["Ni", "3c", 0, 0.5, 0.5], ["Ti", "1b", 0.5, 0.5, 0.5], ["S", "4e", 0.2537, 0.2537, 0.2537]], "relaxed_in": "r²SCAN", "starting_structure": "a calculated one from the Alexandria database"}, "values": {"band_gap_eV": 1.1, "gap_type": null, "least_direct_gap_eV": null}, "ground_state": {"method": "r²SCAN", "program": "dft", "energy_above_hull_meV_per_atom": 115, "band_gap_eV": 0.0, "magnetic_order": "antiferromagnetic", "kind_of_order_is_decided_in_this_method": false}, "notes_on_the_results": {"notes": ["The band edges were sought over the whole zone, but the least direct gap wasn't.", "HSE06's state is the lowest that the DFT code found in a search among other orbitals, spin states and valences, in the ground state's cell and magnetic order.", "It lies 14 meV per atom below the state that HSE06 reaches without a search, which over the whole zone has no gap, or one under 0.05 eV.", "Atoms of Ni whose moments are alike in size in r²SCAN, at about 0.89 μB, have from 1.02 to 1.46 μB in it.", "Its electrons have less symmetry than the structure, which wasn't relaxed in that state.", "A distortion would probably widen the gap.", "The search can miss a lower state, and doesn't try orders of the charges or orbitals that need a larger cell.", "The gap is from a k-mesh of 75 points, and changes by under 1% on one of 196.", "The structure was relaxed as a metal's, since r²SCAN leaves it no gap.", "The remaining notes are on the crystal's structure and ground state.", "In its magnetic order, a distortion strains the crystal by up to 1.4% and shifts atoms by up to 0.02 Å, which is averaged out in the structure that is given."]}, "run_times": {"this_property": ["HSE06 single point (16 atoms, 75 k-points, spin-polarised): 40 s on 16 vCPUs (Intel Xeon).", "HSE06 search for a lower state of the electrons (16 atoms, 75 k-points, spin-polarised): 18 min on 16 vCPUs (Intel Xeon).", "HSE06 single point with a search for the band edges (16 atoms, 75 k-points, spin-polarised): 97 s on 16 vCPUs (Intel Xeon).", "HSE06 single point with a search for the band edges, on a denser k-mesh (16 atoms, 196 k-points, spin-polarised): 2.4 min on 16 vCPUs (Intel Xeon).", "HSE06 single point, repeated for the band edges of the state without a search (16 atoms, 75 k-points, spin-polarised): 52 s on 16 vCPUs (Intel Xeon).", "HSE06 single point for the band edges of the state without a search (16 atoms, 75 k-points, spin-polarised): 76 s on 16 vCPUs (Intel Xeon).", "Together these used 6.7 vCPU-hours."]}}